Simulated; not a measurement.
{"formula": "SrWO4", "space_group": "I4_1/a", "property": "point defect", "of": {"defect": "Cr on W's site"}, "method": {"name": "r²SCAN supercell at one k-point, searched from several starting structures in PBEsol, corrected for its size, and set against HSE06's band edges", "program": "VASP 6.6.1, with our DFT code for the band edges and the permittivity, and pydefect 0.10.1 for the correction", "known_error": "Twenty-nine levels of Ti to Cu, nearly all in tetrahedral semiconductors, were 0.2 eV from measured ones on average, but both in gaps of over 3.5 eV were 0.8 too high; formation energies were 0.5 eV off for Schottky and Frenkel pairs, nearly all in halides, and a like calculation of neutral oxygen vacancies was 0.8 eV off."}, "notes": ["Charges from +2 to −2 were calculated, in a supercell of 60 atoms whose images lie 10.5 Å apart. There, at one k-point, VASP relaxed 21 defect structures with PBEsol, and then, with r²SCAN, the best at each charge that the defect held. A relaxation stops, often at its first step in the second functional, once it is predicted to gain under 4 meV more in the first or 8 meV in the second, and that gain is counted. One that runs out of steps may have up to 50 meV left. The size correction (after Kumagai and Oba) uses a static permittivity of 7.6 to 9.2 by axis.", "The band edges are HSE06's, by our DFT code, 6.0 eV apart. Aligned by the mean electrostatic potential, HSE06's valence-band top lies 0.72 eV below r²SCAN's, and its conduction-band bottom 0.44 eV above r²SCAN's, whose gap is 4.89 eV with the supercell's settings. These values leave out spin–orbit coupling, which narrows the ground state's gap by 0.05 eV. Unless it is said below, a deep level stays put while those edges move, so its depth changes by that edge's shift.", "An electron that might trap itself beside it wasn't sought. This Cr has no valence electron left to give once the defect's charge is 0, so at +2 the further holes are on the host's atoms, some of which may have formed a new bond. Only the nearest neighbours are listed, so longer bonds may be left out.", "The remaining notes are on the crystal's structure and ground state.", "In a wide-gap oxide of Ti, V, Nb, Ta, Mo or W, the gap in r²SCAN is typically 0 to 15% below the measured edge of absorption, by our tests."], "caution": "Some of these results are doubtful; see the notes after them.", "structure": {"origin_choice": 2, "cell": {"a": 5.431, "c": 11.936}, "sites": [["Sr", "4a", 0, 0.25, 0.125], ["W", "4b", 0, 0.25, 0.625], ["O", "16f", 0.1411, 0.015, 0.7076]], "relaxed_in": "r²SCAN", "starting_structure": "a calculated one from the Materials Project"}, "values": {"stable_charges": null, "transition_levels": null}, "ground_state": {"method": "r²SCAN", "program": "our DFT code", "energy_above_hull_meV_per_atom": 0, "magnetic_order": "none"}, "notes_on_the_results": {"notes": ["The defect's levels aren't settled, since at a charge of −2 a run didn't finish or didn't settle.", "The study goes on without counting those runs of the defect, so none of the numbers below is settled. As the Fermi level rises through the gap, the defect's charge goes from +2 to +1, then 0, then −1, then −2. (+2/+1) isn't settled: it comes out 0.16 eV above the valence-band top and 5.88 eV below the conduction-band bottom, but would move towards the trapped hole's level by as much as that one is too deep. The crossing (+2/0) doesn't depend on that, and lies 0.40 eV above the valence-band top. (+1/0) lies 0.64 eV above the valence-band top and 5.41 eV below the conduction-band bottom: its hole traps itself on a pair of O that were 2.68 Å apart. That comes from the closed shell's own orbital, counted from the band edge, which avoids the self-interaction that spreads such a carrier. This level moves with that edge, so HSE06's shift is no part of its depth. This study doesn't try the perfect crystal, which may trap a hole as deeply by itself. (0/−1) lies 4.07 eV above the valence-band top and 1.98 eV below the conduction-band bottom. (−1/−2) lies 4.94 eV above the valence-band top and 1.11 eV below the conduction-band bottom.", "At a charge of 0, it has 4 O at 1.66 Å, where W had 4 O at 1.79 Å. At a charge of −1, with one unpaired electron and 97% of the atoms' spin on one Cr, it has 4 O at 1.72 Å, where W had 4 O at 1.79 Å. At a charge of +2, it has 5 O at 1.60 to 1.86 Å, where W had 4 O at 1.79 Å, and lies 0.8 Å off the site, and one O atom has moved 1.3 Å off its site. At a charge of −2, with two unpaired electrons and 95% of the atoms' spin on one Cr, it has 4 O at 1.79 Å, where W had 4 O at 1.79 Å. At a charge of +1 the defect has the trapped hole. It is shared by two O, which close from 2.68 to 2.54 Å and hold 48% and 33% of its orbital.", "Formation energy, not settled: −0.19 eV with the Fermi level in mid-gap (−0.99 eV at the valence-band top and −3.27 eV at the conduction-band bottom), under the conditions of growth that favour the defect most, with chemical potentials, counted from the elements at 0 K, of −4.44 eV for Cr and −6.46 eV for W, in equilibrium with solid SrCrO₄ from the Materials Project. Where the energy is below zero, the defect would form until it had moved the Fermi level.", "At a charge of −1 the defect can capture a hole from the valence-band top, which frees 4.07 eV. Its luminescence isn't settled, since its levels aren't, so these numbers are only for information. The atoms then move, by 1.9 amu^½ Å in mass-weighted distance, and give 1.06 eV to phonons, so the emission peaks at 3.01 eV. Of that relaxation, 0.39 eV is the correction for the cell's size, mostly for the ions' polarisation beyond it. The motion and its forces are only those within the cell. By the forces that set off that motion, the phonons' mean energy is 84 meV, and so the Huang–Rhys factor is 13. That makes the band 0.70 eV wide at half its height in the cold, and 0.73 eV at 300 K. The two states' parabolas cross 2.1 eV up, which is the classical barrier to capture without light. Any error in HSE06's gap passes into these energies.", "At a charge of −2 at least one starting structure didn't settle, or rearranged the whole cell, and is left out. Where Cr has a partly filled d or f shell, its levels are less sure, since r²SCAN misplaces such a shell."]}, "run_times": {"this_property": ["Our DFT code, r²SCAN single point (12 atoms, 75 k-points): 4 s on 4 vCPUs (AMD EPYC).", "Our DFT code, HSE06 single point with band energies (12 atoms, 32 k-points, bands at 1 k-point): 25 s on 16 vCPUs (AMD EPYC).", "Our DFT code, r²SCAN single point with band energies (12 atoms, 128 k-points, bands at 4 k-points): 10 s on 4 vCPUs (Intel Xeon).", "Our DFT code, r²SCAN DFPT Γ-point phonons, permittivity and Born charges with their ground state (12 atoms, 75 k-points): 3.2 min on 16 vCPUs (AMD EPYC).", "pydefect, finite-size charge corrections, 26 runs: 2 to 3 s each on 4 vCPUs (AMD EPYC), summing to 59 s.", "Its runs, timed or not, include those on the perfect crystal, and any on an element, but not those behind its hull of competing phases."]}}